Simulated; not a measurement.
{"formula": "Cu2HgGeTe2Se2", "space_group": "C2", "property": "point defect", "of": {"defect": "Hg vacancy"}, "method": {"name": "HSE06 supercell at one k-point, with the atoms held where r²SCAN+rVV10 left them after a search in PBEsol, and corrected for its size", "program": "VASP 6.6.1, with our DFT code for the band gap and the permittivities, our DFT code for the step to the valence-band top, and pydefect 0.10.1 for the correction", "known_error": "This sort of defect wasn't checked systematically, but donors' levels deeper than 0.1 eV were 0.3 eV from measured ones on average, and anion vacancies' 0.5 eV; those tests had no host whose gap r²SCAN closes. Any check of this hybrid's levels against measurement, here or in the notes, used r²SCAN's step from the supercell's highest filled level to the valence-band top. None was repeated with the hybrid's own step, which is used here. That step is calculated in our DFT code, and is taken to be the same in VASP."}, "notes": ["The remaining notes are on the crystal's structure and ground state.", "r²SCAN+rVV10 puts Cu's and Ag's filled d levels too high, so such a compound's gap is typically 0.6 to 1.1 eV too narrow, and can close."], "caution": "Some of these results are doubtful; see the notes after them.", "values": {"host_band_gap_eV": 0.42, "stable_charges": [0, -1, -2], "further_charges_may_be_stable": true, "transition_levels": [{"charges": "0/-1", "above_valence_band_eV": null, "below_conduction_band_eV": null}, {"charges": "-1/-2", "above_valence_band_eV": null, "below_conduction_band_eV": null}]}, "structure": {"cell": {"a": 12.838, "b": 5.965, "c": 5.95, "beta": 116.75}, "sites": [["Cu", "4c", 0.2498, 0, 0.2773], ["Hg", "2a", 0, 0.5035, 0], ["Ge", "2b", 0, 0.0315, 0.5], ["Te", "4c", 0.1416, 0.7773, 0.8699], ["Se", "4c", 0.134, 0.2424, 0.3976]], "relaxed_in": "r²SCAN+rVV10", "starting_structure": "a calculated one from the Open Quantum Materials Database"}, "ground_state": {"method": "r²SCAN+rVV10", "program": "our DFT code", "energy_above_hull_meV_per_atom": 20, "magnetic_order": "none"}, "notes_on_the_results": {"notes": ["Charges from +2 to −2 were calculated, in a supercell of 48 atoms whose images lie 11.1 Å apart. There, at one mean-value k-point, away from Γ, VASP relaxed 13 defect structures with PBEsol, and then, with r²SCAN+rVV10, the best at each charge that the defect held. A relaxation stops, often at its first step in the second functional, once it is predicted to gain under 4 meV more in the first or 8 meV in the second, and that gain is counted. One that runs out of steps may have up to 50 meV left. The size correction (after Kumagai and Oba) uses a static permittivity of 16.2 to 19.0 by axis, from our DFT code's perturbation theory with r²SCAN. That functional gives this crystal next to no gap, so the permittivity is a rough one, from a coarse k-mesh that avoids the points of high symmetry.", "VASP then ran HSE06 on two of the defect's structures and on the perfect cell, with the atoms held. Those are the states that were stable in r²SCAN or might become so, and the hybrid hasn't tested any other charge. The valence-band top is the perfect cell's highest level, moved by HSE06's own step from its k-point to the true top, and the gap of 0.4 eV is HSE06's by our DFT code. Spin–orbit coupling is left out, and may narrow that gap by up to a few tenths of an eV. The step from the perfect cell's highest filled level to the valence-band top is 0.29 eV, by two HSE06 runs in our DFT code on r²SCAN+rVV10's structures: the perfect supercell at its one k-point, and the crystal's own cell on a k-mesh. Having only one k-point shifts that level, usually downwards through the exact exchange, and counting the step from it cancels that error.", "A carrier is widely spread in the hybrid. In so small a cell its exchange with itself and the size correction then make its level too deep, so that isn't settled. In our tests such acceptors came out 0.15 to 0.35 eV deeper than measured.", "As the Fermi level rises through the gap, the defect's charge goes from 0 to −1, then −2. (0/−1) isn't settled: at a charge of 0, a further hole may well be held like the one before it, but this method can't show by how much. (−1/−2) isn't settled, and came out 0.26 eV above the valence-band top and 0.16 eV below the conduction-band bottom. It isn't known whether the defect can turn positive.", "Counting from the valence-band top, the study from r²SCAN+rVV10's energies, in the same gap, has (0/−1) shallow, about 0.062 eV from the valence-band top by a hydrogen-like model; (−1/−2) shallow, about 0.25 eV from the valence-band top by a hydrogen-like model.", "At a charge of −2, its 2 nearest Se (at first 2.71 Å away) move about 0.2 Å inwards, and its 2 nearest Te (at first 2.80 Å away) move about 0.3 Å inwards. At a charge of −1, with one unpaired electron and 33% of the atoms' spin on two Te and one Cu, its 2 nearest Se (at first 2.71 Å away) move about 0.2 Å inwards, and its 2 nearest Te (at first 2.80 Å away) move about 0.35 Å inwards.", "At a charge of −1 a carrier has a wide orbital, which in so small a cell gains up to 0.11 eV too much by exchange with itself, so it may be bound that much less.", "At a charge of 0 or above, the vacancy's holes can bond the anions around it in many ways. So further starting structures brought those anions together, or moved one towards the empty site. The most promising new structures, if any, were also relaxed in r²SCAN+rVV10, and count where it finds them clearly lower. A still lower one isn't ruled out. That near the conduction-band bottom, and at so high a charge, (−1/−2) may not lie in the gap at all, given the error of the correction for the cell's size.", "Separate calculations, on this crystal or similar ones, suggest that, at a charge of 0, −1 or −2, the vacancy may have a lower structure than this search found, in which an atom of another element has left its own site for the empty one. So a level may be off by some tenths of an eV. The values and notes are for the structures that were found, which may persist behind a barrier that wasn't calculated."]}, "run_times": {"this_property": ["Our DFT code, r²SCAN single point (8 atoms, 48 k-points): 11 s on 4 vCPUs (AMD EPYC).", "Our DFT code, r²SCAN single point (8 atoms, 432 k-points): 17 s on 16 vCPUs (AMD EPYC).", "Our DFT code, r²SCAN single point with band energies (8 atoms, 216 k-points, bands at 282 k-points): 35 s on 16 vCPUs (AMD EPYC).", "Our DFT code, r²SCAN single point with band energies, 3 runs (8 atoms): from 13 s (5×5×5 k-mesh, bands at 4 k-points) to 29 s (216 k-points, bands at 15 k-points) on 4 vCPUs (AMD EPYC), summing to 69 s.", "Our DFT code, HSE06 single point with band energies, 2 runs (8 atoms, 75 k-points): 2.3 min (bands at 2 k-points) and 2.4 min (bands at 5 k-points) on 16 vCPUs (AMD EPYC).", "Our DFT code, HSE06 single point (8 atoms, 75 k-points): 1.8 min on 16 vCPUs (AMD EPYC).", "Our DFT code, r²SCAN DFPT permittivity and Born charges with their ground state (8 atoms, 42 k-points): 3.1 min on 16 vCPUs (AMD EPYC).", "Our DFT code, r²SCAN DFPT Γ-point phonons with their ground state (8 atoms, 42 k-points): 14 min on 16 vCPUs (AMD EPYC).", "pydefect, finite-size charge corrections, 8 runs: 2 to 6 s each on 4 vCPUs, summing to 27 s.", "Our DFT code, HSE06 single point of the perfect supercell for the step to the valence-band top (48 atoms, 1 k-point): 17 s on 16 vCPUs (Intel Xeon).", "Our DFT code, HSE06 single point with band edges for the step to the valence-band top (8 atoms, 125 k-points): 20 s on 16 vCPUs (Intel Xeon).", "Its runs, timed or not, include those on the perfect crystal, and the semilocal search for the defect's structures."]}}